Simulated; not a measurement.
{"formula": "AgBi2Se3F", "space_group": "P2_1/m", "property": "large polarons", "method": {"name": "r²SCAN, by Fröhlich's model and Feynman's solution of it, from the band masses, the Born charges and the vibrations at Γ", "program": "dft", "known_error": "In our tests on six simple semiconductors and halides, the electrons' coupling lay within 20% of the value that follows from measurements in five (listed by Devreese, arXiv:cond-mat/0004497) and was half of it in CuCl (whose measured phonon we took from memory), and holes, edges of d or f bands and compounds of Pb, Bi or Po weren't tested."}, "notes": ["Spin–orbit coupling is left out. Where an edge is made of the levels of Bi or Se, other than s levels, it can change that carrier's mass severalfold, and the other values change with the mass.", "Masses are in electron masses, at the polar phonons' energy from each band edge, and α is the Fröhlich coupling. The model leaves out short-range forces, which can trap a carrier whatever its α.", "Here k is in the reciprocal vectors of the cell that is given.", "The remaining notes are on the crystal's structure and ground state.", "The ground state's two gaps alone don't show whether spin–orbit coupling has inverted the bands.", "r²SCAN puts Cu's and Ag's filled d levels too high, so such a compound's gap is typically 0.6 to 1.1 eV too narrow, and can close.", "With spin–orbit coupling a gap in r²SCAN is usually too narrow, unless the bands are inverted, so it needn't be nearer the real one than the gap without."], "caution": "Some of these results are doubtful; see the notes after them.", "structure": {"cell": {"a": 6.891, "b": 4.184, "c": 12.413, "beta": 104.92}, "sites": [["Ag", "2e", -0.0389, 0.25, 0.3668], ["Bi", "2e", 0.2254, 0.25, 0.9384], ["Bi", "2e", 0.4481, 0.25, 0.3461], ["Se", "2e", 0.0752, 0.25, 0.1481], ["Se", "2e", 0.3115, 0.25, 0.7233], ["Se", "2e", 0.7596, 0.25, 0.5522], ["F", "2e", 0.609, 0.25, 1.0165]], "relaxed_in": "r²SCAN", "starting_structure": "a calculated one from the Open Quantum Materials Database"}, "values": {"electron_frohlich_coupling": null, "electron_polaron_binding_meV": null, "electron_polaron_mass_m_e": null, "hole_frohlich_coupling": null, "hole_polaron_binding_meV": null, "hole_polaron_mass_m_e": null, "mean_longitudinal_polar_phonon_meV": null}, "ground_state": {"method": "r²SCAN", "program": "dft", "energy_above_hull_meV_per_atom": 56, "magnetic_order": "none"}, "notes_on_the_results": {"notes": ["A polar vibration is so soft that the coupling depends on small errors in the forces. The lowest polar one lies at 17 cm⁻¹, and its kinetic energy is 42% Bi, 26% Se and 23% Ag. Adding (2.5 meV)² to the square of each vibration's energy changes the coupling by more than our limit of 8%.", "ε∞ is 14.07 and ε₀ is too large to be sure of, and 1/ε∞ − 1/ε₀, as a mean over directions, is 0.0623. The longitudinal polar modes that screen most lie between 9 and 31 meV. One mean stands for them only roughly. Of all this, only ε∞ counts as a value.", "Electrons, at a point near k = (0.25, 0, 0.3): the conductivity mass is 0.22, and α uses ⟨√m⟩² = 0.24. Summed over the polar modes, α is 0.90, and with a mean phonon of 18 meV the length √(ħ/2mω) is 29.2 Å. The polaron is bound by 16.6 meV, and its mass is 0.26. With the band's anisotropy, the coupling is taken to add to the polaron's mass as α = 1.02 would in a round band. By direction and band, the masses run from about 0.12 to 0.73 or more, so one mass stands for them only roughly. None of these numbers for the electrons counts as a value, since they rest on that soft vibration.", "Holes, at a point near k = (0.5, 0.21, 0): the conductivity mass is 0.47, and α uses ⟨√m⟩² = 0.54. Summed over the polar modes, α is 1.32, and with a mean phonon of 18 meV the length √(ħ/2mω) is 19.9 Å. The polaron is bound by 24.2 meV, and its mass is 0.62. With the band's anisotropy, the coupling is taken to add to the polaron's mass as α = 1.53 would in a round band. By direction and band, the masses run from about 0.24 to 1.0 or more, so one mass stands for them only roughly. None of these numbers for the holes counts as a value, since they rest on that soft vibration.", "The lowest vibration at Γ, at 17 cm⁻¹, is too near zero to tell whether the crystal would distort.", "With so narrow a calculated gap, ε∞ and a light band's mass can be far off, and the polarons' values with them.", "The remaining notes are on the crystal's structure and ground state.", "The crystal's relaxation moved far from the starting structure."]}, "run_times": {"this_property": ["r²SCAN DFPT Γ-point phonons, permittivity and Born charges with their ground state (14 atoms, 64 k-points, 216-point k-mesh for the density and further k-points of its own for the field's response): 4.3 min on 16 vCPUs (AMD EPYC).", "r²SCAN DFPT Γ-point phonons with their ground state (14 atoms, 252 k-points): 4.1 min on 16 vCPUs (Intel Xeon).", "r²SCAN single point with band energies, 2 runs (14 atoms, 64 k-points): 12 s (bands at 196 k-points) and 23 s (bands at 197 k-points) on 16 vCPUs.", "r²SCAN single point with band energies, 2 runs (14 atoms, 64 k-points): 11 s (bands at 1 k-point) and 12 s (bands at 6 k-points) on 4 vCPUs (AMD EPYC).", "Together these used 2.4 vCPU-hours."]}}